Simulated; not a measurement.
{"formula": "PtP2O7", "space_group": "P-1", "property": "refractive index and optical absorption", "method": {"name": "r²SCAN by independent particles, moved to HSE06's gap, without excitons, local fields, phonons or spin–orbit coupling", "program": "dft", "known_error": "In our tests on 54 crystals with direct gaps over 1.2 eV, it missed the refractive index measured below the gap by 3% on average, while Abbe numbers were about a quarter too high, and absorption near the edge was often only half the measured."}, "notes": ["If p, d or f levels of Pt form a band edge, spin–orbit coupling mixes them, which can brighten a weak or forbidden transition, though not one that parity forbids, and can shrink the spread between polarisations.", "If this gap lies between the filled and the empty d levels of Pt, excitations within that shell can absorb light far below it.", "The onsets share the error of HSE06's gap. We have no test on such crystals, and in our tests on nine compounds of Pd, Pt or Ir without moments, none an oxide, fluoride or chloride, HSE06 missed the measured gap by 0.3 eV on average, either way.", "Coordinates of k are in the reciprocal axes of the conventional cell.", "The remaining notes are on the crystal's structure and ground state.", "In our tests on compounds of Rh, Ir, Pd, Pt or Au with oxygen or a halogen, the gap in r²SCAN was typically 30 to 50% narrower than HSE06's, which may itself be too wide."], "caution": "Some of these results are doubtful; see the notes after them.", "values": {"refractive_index_at_long_wavelengths": 1.89, "electronic_permittivity": 3.57, "refractive_index_at_589_nm": 1.94, "refractive_index_at_589_nm_by_polarisation": {"at 48° from b": 1.86, "at 18° from c": 1.96, "at 31° from a": 2.0}, "birefringence_at_long_wavelengths": 0.11, "birefringence_at_589_nm": 0.135, "abbe_number": 22, "onset_of_direct_absorption_at_1_per_μm_eV": 3.65, "onset_above_band_gap_eV": 0.31, "onset_of_direct_absorption_at_10_per_μm_eV": 4.2, "direct_absorption_at_589_nm_per_μm": 0, "efficiency_of_an_ideal_solar_cell_0.5_μm_thick_by_direct_absorption_percent": 0.7}, "structure": {"cell": {"a": 4.744, "b": 6.844, "c": 7.981, "alpha": 91.67, "beta": 91.98, "gamma": 107.39}, "sites": [["Pt", "1a", 0, 0, 0], ["Pt", "1h", 0.5, 0.5, 0.5], ["P", "2i", 0.0436, 0.6476, 0.2674], ["P", "2i", 0.3832, 0.7496, 0.8117], ["O", "2i", 0.107, 0.3271, 0.571], ["O", "2i", 0.1435, 0.8393, 0.1673], ["O", "2i", 0.18, 0.5245, 0.8514], ["O", "2i", 0.1957, 0.8958, 0.815], ["O", "2i", 0.323, 0.5843, 0.2967], ["O", "2i", 0.3767, 0.2216, 0.0497], ["O", "2i", 0.481, 0.7484, 0.6312]], "relaxed_in": "r²SCAN", "starting_structure": "a calculated one from the Open Quantum Materials Database"}, "ground_state": {"method": "r²SCAN", "program": "dft", "energy_above_hull_meV_per_atom": 0, "magnetic_order": "none"}, "notes_on_the_results": {"notes": ["Every transition is moved up by 1.38 eV, which makes the least direct gap 3.44 eV, as in HSE06. The band gap in HSE06 is 3.34 eV, and without phonons nothing is absorbed between the two.", "The transition across r²SCAN's least direct gap, at the zone-boundary point k = (0.5, −0.5, 0), is forbidden or nearly so: its Kane energy 2|p|²/m is under 0.01 eV. The first transition at that point whose mean Kane energy is 1 eV or more lies 2.63 eV higher.", "Some polarisation reaches 1 per μm at 3.61 eV, and at 3.98 eV all of them do, a spread of 0.37 eV. The first polarisation lies at 32° from a and the last at 47° from b, 89° apart.", "Up to 10 eV, the mean ε₂, smoothed by 0.1 eV, has a peak of 3.1 at 6.4 eV.", "Spin–orbit coupling, which is left out, widens the least direct gap by 0.08 eV, and may move the onsets by as much."]}, "run_times": {"this_property": ["HSE06 single point with band energies (20 atoms, 60 k-points, bands at 6 k-points): 29 s on 16 vCPUs (AMD EPYC).", "r²SCAN single point with independent-particle optics (20 atoms, 72 k-points, 136 bands, k·p interpolation between the k-points): 29 s on 16 vCPUs (AMD EPYC).", "r²SCAN single point with independent-particle optics (20 atoms, 72 k-points, 1 k-point for the optics, 38 empty bands): 12 s on 16 vCPUs (AMD EPYC).", "Together these used 19 vCPU-minutes."]}}